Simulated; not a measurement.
{"material": "amorphous Al₂Hf₂O₇ on InGaAs₂", "family": "amorphous insulators on silicon, germanium and other cubic channels", "design": {"channel": "InGaAs2", "host": "Al", "guest": "Hf", "share": 0.5, "nitrogen": 0}, "what": "one periodic stack of amorphous Al₂Hf₂O₇ and InGaAs₂(001), with two interfaces", "formula": "Al28Ga24Hf28In24As40O110", "method": "A stack is periodic, with two abrupt interfaces on InGaAs₂(001), and has no native oxide, interlayer, hydrogen or fixed charge. Both of the channel's faces end in Ga and In. The insulator has just enough extra anions to take the electrons of the faces' cut bonds. The channel is an unstrained, ordered cell of eight atoms, and not a random alloy. The insulator was melted and quenched between the faces by the learned potential PET-MAD, with every mass set to 25 u, under restraints that keep the channel whole, its back bonds free of anions, the anions apart and the film unpolarised. Then r²SCAN relaxed it for up to about eight steps at one k-point, with the channel's inner planes held, and lined up the two sides by the potentials at their atoms. The insulator's edges are medians over 6 cells of the glass alone, which PET-MAD quenched and r²SCAN relaxed. They are from PBE0 with 1/ε∞ of exact exchange, in one snapshot of PET-MAD's zero-point and 300 K vibrations. The channel's edges are HSE06's at r²SCAN's lattice, with the valence edge raised as spin–orbit coupling raises r²SCAN's. The code is our DFT code, but for the channel's lattice and spin–orbit shift and the glass's ε∞, which are VASP's.", "check_against_measurements": {"summary": "This method failed its check, against internal photoemission from one group on 12 channels and photoemission from seven groups on silicon. Between channels, a change in the insulator's conduction edge over the channel's valence edge was 0.68 eV off (root mean square), where 0.5 was allowed and predicting no change gives 0.70. A change of insulator was 0.69 eV off for electrons, against 0.64, and 0.87 for holes, against 0.92. Without silica, both were about twice as far off as predicting no change. Against internal photoemission, the conduction edges of insulators other than silica lay 0.5 eV too low on silicon, on average, and 0.5 eV too high on germanium. Barriers for holes were 0.7 eV too high on average, and Al₂O₃'s and HfO₂'s on silicon 0.9 to 2.3 eV too high. Nine of the alloy channels weren't compared, SiGe among them. The channel's gap, which the barrier for electrons subtracts, is unchecked, as are the density, the permittivity and the bonds.", "properties": {}}, "caveats": ["The potential feels no long-range field, and it sets where the ions near the interface end up, and so the interface's dipole. Melting eight pairs again in r²SCAN moved their mean barriers by up to 0.7 eV, and the standard errors leave that out.", "A stack has a gap if r²SCAN gives it over 0.3 eV at its one k-point. The others are averaged in, and the mean is unsound if they are the majority.", "By our own rule, a cell is partly crystallised if its cations' strongest Bragg peak is over half a perfect crystal's. Glassy ones have 0.15 to 0.4 of it, and some lie between.", "The hybrid's gaps of these glasses can miss those of real films by about 2 eV either way. Silica's is 9.9 eV against a measured 8.9 (Afanas'ev and Stesmans, 2000)."], "against_photoemission": "This very pair wasn't compared. In the check's Al₂O₃ on InGaAs₂, the insulator's conduction edge over the channel's valence edge is 0.27 eV below one group's measured value, and the barrier for holes is 1.33 eV above what follows from that group's gap of the insulator. In the check's HfO₂ on InGaAs₂, the insulator's conduction edge over the channel's valence edge is within 0.1 eV of one group's measured value, and the barrier for holes is 0.55 eV above what follows from that group's gap of the insulator. This design may miss by another amount.", "this_stack": {"electron_barrier_ev": 2.918, "hole_barrier_ev": 3.203, "r2scan_gap_at_one_k_point_ev": 1.579}, "mean_of_all_stacks": {"electron_barrier_ev": 3.043, "hole_barrier_ev": 3.079, "percent_with_a_gap": 100.0}, "partly_crystallised": false, "strongest_bragg_peak_of_the_cations": 0.29, "mean_atom_of_the_channel_faces": {"bonds_to_insulator_anions": 2.188, "bonds_to_insulator_cations": 0.125, "bonds_along_the_face": 0.0, "share_with_under_four_bonds": 0.0}, "largest_force_left_ev_angstrom": 0.138, "quench_ps": 13.8, "structure_from_learned_potential": {"lattice_angstrom": [[11.782, 0.0, 0.0], [0.0, 11.782, 0.0], [0.0, 0.0, 31.98]], "sites_fractional": [["Ga", 0.9557, 0.0612, 0.4868], ["In", 0.2759, 0.2756, 0.463], ["Ga", 0.9856, 0.4757, 0.4503], ["In", 0.26, 0.772, 0.4646], ["Ga", 0.4914, 0.9684, 0.4625], ["In", 0.7608, 0.2762, 0.4724], ["Ga", 0.4897, 0.5109, 0.4576], ["In", 0.7116, 0.7134, 0.4539], ["As", 0.119, 0.3605, 0.4111], ["As", 0.3907, 0.1225, 0.4208], ["As", 0.1029, 0.8821, 0.4221], ["As", 0.3778, 0.637, 0.4131], ["As", 0.6127, 0.375, 0.4191], ["As", 0.876, 0.1356, 0.4209], ["As", 0.6073, 0.8661, 0.411], ["As", 0.8843, 0.6253, 0.4125], ["Ga", 0.9975, 0.2428, 0.3679], ["In", 0.2437, 0.994, 0.3729], ["Ga", 0.0102, 0.7567, 0.3702], ["In", 0.2492, 0.502, 0.3683], ["Ga", 0.5023, 0.2489, 0.3709], ["In", 0.7511, 0.0005, 0.3705], ["Ga", 0.4943, 0.7462, 0.3652], ["In", 0.7453, 0.4954, 0.3689], ["As", 0.1151, 0.125, 0.3224], ["As", 0.385, 0.375, 0.3224], ["As", 0.1151, 0.625, 0.3224], ["As", 0.385, 0.875, 0.3224], ["As", 0.6151, 0.125, 0.3224], ["As", 0.885, 0.375, 0.3224], ["As", 0.6151, 0.625, 0.3224], ["As", 0.885, 0.875, 0.3224], ["Ga", 0.0, 0.0, 0.2763], ["In", 0.25, 0.25, 0.2763], ["Ga", 0.0, 0.5, 0.2763], ["In", 0.25, 0.75, 0.2763], ["Ga", 0.5, 0.0, 0.2763], ["In", 0.75, 0.25, 0.2763], ["Ga", 0.5, 0.5, 0.2763], ["In", 0.75, 0.75, 0.2763], ["As", 0.1151, 0.375, 0.2303], ["As", 0.385, 0.125, 0.2303], ["As", 0.1151, 0.875, 0.2303], ["As", 0.385, 0.625, 0.2303], ["As", 0.6151, 0.375, 0.2303], ["As", 0.885, 0.125, 0.2303], ["As", 0.6151, 0.875, 0.2303], ["As", 0.885, 0.625, 0.2303], ["Ga", 0.0, 0.25, 0.1842], ["In", 0.25, 0.0, 0.1842], ["Ga", 0.0, 0.75, 0.1842], ["In", 0.25, 0.5, 0.1842], ["Ga", 0.5, 0.25, 0.1842], ["In", 0.75, 0.0, 0.1842], ["Ga", 0.5, 0.75, 0.1842], ["In", 0.75, 0.5, 0.1842], ["As", 0.1151, 0.125, 0.1382], ["As", 0.385, 0.375, 0.1382], ["As", 0.1151, 0.625, 0.1382], ["As", 0.385, 0.875, 0.1382], ["As", 0.6151, 0.125, 0.1382], ["As", 0.885, 0.375, 0.1382], ["As", 0.6151, 0.625, 0.1382], ["As", 0.885, 0.875, 0.1382], ["Ga", 0.0082, 0.9934, 0.0912], ["In", 0.2533, 0.2472, 0.092], ["Ga", 0.0031, 0.4962, 0.0927], ["In", 0.2494, 0.7514, 0.0923], ["Ga", 0.5065, 0.9949, 0.0934], ["In", 0.758, 0.2442, 0.0918], ["Ga", 0.502, 0.5026, 0.0918], ["In", 0.7549, 0.7455, 0.0913], ["As", 0.1161, 0.3707, 0.0461], ["As", 0.3928, 0.1192, 0.0482], ["As", 0.1349, 0.8831, 0.0424], ["As", 0.3825, 0.6264, 0.0448], ["As", 0.6357, 0.3917, 0.0473], ["As", 0.8869, 0.1092, 0.0463], ["As", 0.6291, 0.8807, 0.0462], ["As", 0.8942, 0.6209, 0.0446], ["Ga", 0.9858, 0.2476, 0.0037], ["In", 0.2784, 0.0126, 0.9884], ["Ga", 0.0335, 0.7315, 0.0038], ["In", 0.2332, 0.5103, 0.0005], ["Ga", 0.5428, 0.2323, 0.0158], ["In", 0.7569, 0.9965, 0.9904], ["Ga", 0.4846, 0.7786, 0.007], ["In", 0.7875, 0.483, 0.9931], ["Hf", 0.2473, 0.4866, 0.5284], ["O", 0.7842, 0.8059, 0.6578], ["O", 0.1038, 0.3003, 0.7089], ["O", 0.4455, 0.8944, 0.8624], ["Al", 0.4169, 0.6323, 0.7952], ["O", 0.2173, 0.4374, 0.649], ["O", 0.1902, 0.5877, 0.8838], ["O", 0.458, 0.3477, 0.6841], ["Hf", 0.6973, 0.0527, 0.5416], ["O", 0.4964, 0.3735, 0.8119], ["O", 0.5959, 0.444, 0.5406], ["O", 0.6564, 0.3796, 0.7292], ["O", 0.8664, 0.8975, 0.8724], ["Al", 0.1126, 0.2166, 0.549], ["O", 0.7584, 0.5645, 0.7946], ["Hf", 0.1541, 0.1464, 0.9053], ["Hf", 0.9057, 0.198, 0.6005], ["O", 0.7528, 0.7979, 0.8072], ["O", 0.547, 0.5696, 0.7695], ["O", 0.7588, 0.564, 0.6533], ["O", 0.6619, 0.7409, 0.8882], ["Al", 0.0335, 0.8178, 0.7376], ["O", 0.8711, 0.4179, 0.4885], ["O", 0.5218, 0.5238, 0.9163], ["O", 0.9993, 0.2778, 0.6436], ["O", 0.7205, 0.2781, 0.8087], ["O", 0.2376, 0.6614, 0.5181], ["O", 0.4588, 0.0668, 0.9106], ["O", 0.5577, 0.7293, 0.9584], ["Al", 0.5216, 0.4452, 0.8656], ["O", 0.8376, 0.3362, 0.891], ["O", 0.1693, 0.6908, 0.6234], ["Hf", 0.6009, 0.2998, 0.5684], ["Hf", 0.6647, 0.6946, 0.7648], ["O", 0.7497, 0.554, 0.9337], ["O", 0.5835, 0.1805, 0.6811], ["Hf", 0.9282, 0.5723, 0.7785], ["O", 0.9708, 0.7713, 0.9517], ["O", 0.9744, 0.4935, 0.9151], ["O", 0.0587, 0.8704, 0.5973], ["O", 0.6082, 0.652, 0.597], ["O", 0.591, 0.6084, 0.4855], ["O", 0.4945, 0.2629, 0.9621], ["O", 0.441, 0.2896, 0.5978], ["Al", 0.7662, 0.4345, 0.6216], ["Al", 0.6229, 0.3301, 0.6802], ["O", 0.1786, 0.853, 0.747], ["Hf", 0.407, 0.1928, 0.7053], ["O", 0.9915, 0.551, 0.6533], ["O", 0.3552, 0.7483, 0.9082], ["O", 0.8921, 0.3525, 0.9753], ["O", 0.9327, 0.4637, 0.7355], ["O", 0.5119, 0.7702, 0.7835], ["Al", 0.7809, 0.9296, 0.6258], ["O", 0.3622, 0.4409, 0.4828], ["Al", 0.1708, 0.2365, 0.752], ["Hf", 0.959, 0.4731, 0.5424], ["Hf", 0.3715, 0.3016, 0.923], ["O", 0.1082, 0.5272, 0.5745], ["O", 0.5243, 0.0659, 0.8111], ["O", 0.3807, 0.8904, 0.4925], ["Al", 0.7881, 0.7757, 0.8612], ["Al", 0.2202, 0.7126, 0.7645], ["O", 0.304, 0.2121, 0.8669], ["O", 0.2719, 0.1871, 0.9496], ["O", 0.473, 0.8292, 0.6766], ["O", 0.0741, 0.5091, 0.4969], ["O", 0.4117, 0.8936, 0.9732], ["O", 0.7887, 0.0425, 0.8022], ["O", 0.7622, 0.726, 0.5165], ["Al", 0.8681, 0.8112, 0.5397], ["O", 0.0736, 0.2972, 0.8824], ["Hf", 0.0062, 0.9217, 0.9227], ["O", 0.1615, 0.0931, 0.75], ["O", 0.3966, 0.0225, 0.7303], ["O", 0.6043, 0.1196, 0.5893], ["Hf", 0.0557, 0.6479, 0.9109], ["Al", 0.1238, 0.5468, 0.63], ["O", 0.8373, 0.6788, 0.7346], ["Hf", 0.2716, 0.8317, 0.8623], ["O", 0.7265, 0.1486, 0.885], ["O", 0.0212, 0.0571, 0.8803], ["O", 0.0944, 0.101, 0.5097], ["O", 0.7769, 0.9031, 0.5712], ["O", 0.56, 0.2889, 0.8878], ["O", 0.6745, 0.4493, 0.8558], ["O", 0.3277, 0.9549, 0.8005], ["O", 0.3122, 0.4501, 0.9471], ["O", 0.7847, 0.3365, 0.6644], ["O", 0.8416, 0.127, 0.5224], ["O", 0.3448, 0.4935, 0.5777], ["O", 0.2877, 0.7263, 0.813], ["Hf", 0.5996, 0.1437, 0.9288], ["O", 0.2792, 0.2068, 0.6665], ["Hf", 0.5104, 0.8701, 0.92], ["Al", 0.0223, 0.3184, 0.8317], ["Al", 0.7934, 0.9138, 0.7734], ["O", 0.1898, 0.247, 0.599], ["O", 0.8962, 0.666, 0.8667], ["Al", 0.4468, 0.691, 0.6976], ["O", 0.8693, 0.2076, 0.7368], ["O", 0.4272, 0.054, 0.6432], ["O", 0.316, 0.0737, 0.5525], ["O", 0.3808, 0.8688, 0.5894], ["O", 0.4579, 0.5908, 0.8473], ["O", 0.7647, 0.3043, 0.5873], ["Al", 0.5765, 0.0803, 0.641], ["Hf", 0.3341, 0.1607, 0.6029], ["O", 0.3656, 0.4134, 0.8721], ["O", 0.2399, 0.9044, 0.6613], ["O", 0.6594, 0.1498, 0.9881], ["O", 0.8108, 0.516, 0.5736], ["Hf", 0.3921, 0.0651, 0.8528], ["O", 0.6393, 0.2145, 0.517], ["Hf", 0.3214, 0.3674, 0.8105], ["O", 0.6067, 0.4266, 0.6319], ["O", 0.0366, 0.1017, 0.5817], ["Al", 0.1243, 0.8276, 0.6454], ["O", 0.4546, 0.5826, 0.6589], ["O", 0.6395, 0.9699, 0.9365], ["Hf", 0.833, 0.507, 0.8771], ["O", 0.2069, 0.3124, 0.5211], ["O", 0.3105, 0.5151, 0.7888], ["Hf", 0.8605, 0.0633, 0.8628], ["O", 0.3435, 0.6786, 0.7353], ["O", 0.6092, 0.6863, 0.6985], ["Hf", 0.3888, 0.4381, 0.634], ["Al", 0.2524, 0.9831, 0.7523], ["Al", 0.705, 0.2925, 0.8649], ["O", 0.1445, 0.3142, 0.7989], ["Hf", 0.4894, 0.94, 0.7756], ["Al", 0.6234, 0.6315, 0.9242], ["Al", 0.6089, 0.5894, 0.6468], ["O", 0.644, 0.9535, 0.6489], ["O", 0.0212, 0.7856, 0.6831], ["O", 0.1845, 0.8795, 0.5356], ["O", 0.8772, 0.0109, 0.9441], ["O", 0.9557, 0.9209, 0.5181], ["O", 0.1375, 0.0032, 0.9489], ["O", 0.1267, 0.6312, 0.9713], ["Hf", 0.6411, 0.4269, 0.7853], ["O", 0.6665, 0.884, 0.7384], ["O", 0.9666, 0.6986, 0.5492], ["Al", 0.07, 0.9748, 0.5529], ["O", 0.0412, 0.2225, 0.9507], ["O", 0.9914, 0.313, 0.5566], ["O", 0.8317, 0.0678, 0.626], ["Al", 0.636, 0.8378, 0.6841], ["O", 0.0675, 0.6785, 0.7638], ["Al", 0.1526, 0.2911, 0.6543], ["Al", 0.8212, 0.1855, 0.7863], ["Al", 0.3289, 0.9261, 0.5438], ["Hf", 0.3523, 0.5783, 0.8993], ["Hf", 0.9259, 0.3245, 0.7015], ["Hf", 0.669, 0.5944, 0.5456], ["Hf", 0.1268, 0.7262, 0.5622], ["Al", 0.9675, 0.3378, 0.9237], ["O", 0.2435, 0.0006, 0.8752], ["O", 0.1103, 0.8052, 0.8862], ["O", 0.9293, 0.1999, 0.8241], ["O", 0.9266, 0.9005, 0.7545], ["O", 0.9495, 0.4546, 0.826], ["O", 0.3263, 0.2612, 0.7555], ["Al", 0.3772, 0.9042, 0.6419], ["O", 0.6057, 0.9829, 0.5005], ["Hf", 0.8818, 0.6674, 0.6752]]}, "structure_after_r2scan": {"lattice_angstrom": [[11.782, 0.0, 0.0], [0.0, 11.782, 0.0], [0.0, 0.0, 31.98]], "sites_fractional": [["Ga", 0.9479, 0.0702, 0.4876], ["In", 0.2755, 0.279, 0.461], ["Ga", 0.9832, 0.4802, 0.4486], ["In", 0.2536, 0.7799, 0.4643], ["Ga", 0.4917, 0.9695, 0.4612], ["In", 0.7485, 0.2929, 0.469], ["Ga", 0.4844, 0.5181, 0.4558], ["In", 0.7099, 0.7163, 0.4519], ["As", 0.1167, 0.3623, 0.4106], ["As", 0.3908, 0.1247, 0.42], ["As", 0.0974, 0.8856, 0.4207], ["As", 0.3721, 0.6442, 0.4125], ["As", 0.6048, 0.3827, 0.4161], ["As", 0.869, 0.1438, 0.4223], ["As", 0.6056, 0.8681, 0.4094], ["As", 0.8842, 0.6312, 0.4115], ["Ga", 0.9963, 0.2433, 0.3679], ["In", 0.2435, 0.9946, 0.3728], ["Ga", 0.011, 0.7584, 0.3689], ["In", 0.2489, 0.5027, 0.3683], ["Ga", 0.5004, 0.2484, 0.3696], ["In", 0.7521, 0.0027, 0.3709], ["Ga", 0.4936, 0.746, 0.3645], ["In", 0.7478, 0.4984, 0.3683], ["As", 0.1151, 0.125, 0.3224], ["As", 0.385, 0.375, 0.3224], ["As", 0.1151, 0.625, 0.3224], ["As", 0.385, 0.875, 0.3224], ["As", 0.6151, 0.125, 0.3224], ["As", 0.885, 0.375, 0.3224], ["As", 0.6151, 0.625, 0.3224], ["As", 0.885, 0.875, 0.3224], ["Ga", 0.0, 0.0, 0.2763], ["In", 0.25, 0.25, 0.2763], ["Ga", 0.0, 0.5, 0.2763], ["In", 0.25, 0.75, 0.2763], ["Ga", 0.5, 0.0, 0.2763], ["In", 0.75, 0.25, 0.2763], ["Ga", 0.5, 0.5, 0.2763], ["In", 0.75, 0.75, 0.2763], ["As", 0.1151, 0.375, 0.2303], ["As", 0.385, 0.125, 0.2303], ["As", 0.1151, 0.875, 0.2303], ["As", 0.385, 0.625, 0.2303], ["As", 0.6151, 0.375, 0.2303], ["As", 0.885, 0.125, 0.2303], ["As", 0.6151, 0.875, 0.2303], ["As", 0.885, 0.625, 0.2303], ["Ga", 0.0, 0.25, 0.1842], ["In", 0.25, 0.0, 0.1842], ["Ga", 0.0, 0.75, 0.1842], ["In", 0.25, 0.5, 0.1842], ["Ga", 0.5, 0.25, 0.1842], ["In", 0.75, 0.0, 0.1842], ["Ga", 0.5, 0.75, 0.1842], ["In", 0.75, 0.5, 0.1842], ["As", 0.1151, 0.125, 0.1382], ["As", 0.385, 0.375, 0.1382], ["As", 0.1151, 0.625, 0.1382], ["As", 0.385, 0.875, 0.1382], ["As", 0.6151, 0.125, 0.1382], ["As", 0.885, 0.375, 0.1382], ["As", 0.6151, 0.625, 0.1382], ["As", 0.885, 0.875, 0.1382], ["Ga", 0.0044, 0.9967, 0.0906], ["In", 0.2522, 0.2472, 0.091], ["Ga", 0.003, 0.4955, 0.092], ["In", 0.2474, 0.7526, 0.0917], ["Ga", 0.5007, 0.9989, 0.0931], ["In", 0.7549, 0.2479, 0.0918], ["Ga", 0.4998, 0.5034, 0.0918], ["In", 0.7541, 0.7461, 0.0912], ["As", 0.1096, 0.3654, 0.0448], ["As", 0.3873, 0.1179, 0.0453], ["As", 0.1295, 0.8835, 0.0414], ["As", 0.3753, 0.6204, 0.0448], ["As", 0.6309, 0.3926, 0.0466], ["As", 0.8773, 0.1089, 0.0465], ["As", 0.6159, 0.8753, 0.0475], ["As", 0.8924, 0.6202, 0.0443], ["Ga", 0.9751, 0.2435, 0.0019], ["In", 0.2681, 0.0068, 0.9858], ["Ga", 0.0316, 0.7286, 0.0029], ["In", 0.2304, 0.5005, 0.9988], ["Ga", 0.5369, 0.2347, 0.0139], ["In", 0.7341, 0.9939, 0.9938], ["Ga", 0.473, 0.773, 0.0071], ["In", 0.7837, 0.483, 0.9929], ["Hf", 0.2419, 0.4903, 0.5255], ["O", 0.7759, 0.8096, 0.6556], ["O", 0.0957, 0.3, 0.7054], ["O", 0.4278, 0.9048, 0.8683], ["Al", 0.4075, 0.6318, 0.7946], ["O", 0.2084, 0.4409, 0.6469], ["O", 0.1843, 0.5839, 0.8822], ["O", 0.4487, 0.3506, 0.6804], ["Hf", 0.6931, 0.0571, 0.5409], ["O", 0.4887, 0.372, 0.81], ["O", 0.5944, 0.4474, 0.5371], ["O", 0.6398, 0.3757, 0.7277], ["O", 0.8456, 0.9014, 0.8727], ["Al", 0.1116, 0.2209, 0.5466], ["O", 0.7483, 0.565, 0.7891], ["Hf", 0.1408, 0.1421, 0.9021], ["Hf", 0.9007, 0.1955, 0.594], ["O", 0.7376, 0.801, 0.8055], ["O", 0.5358, 0.5716, 0.7671], ["O", 0.7485, 0.5698, 0.6506], ["O", 0.6467, 0.7434, 0.8893], ["Al", 0.0253, 0.8168, 0.736], ["O", 0.8654, 0.4262, 0.4862], ["O", 0.517, 0.5216, 0.9148], ["O", 0.9903, 0.2819, 0.6388], ["O", 0.7152, 0.2804, 0.8059], ["O", 0.2336, 0.6653, 0.5163], ["O", 0.4422, 0.1124, 0.9043], ["O", 0.5546, 0.7186, 0.9612], ["Al", 0.5183, 0.4429, 0.8644], ["O", 0.8311, 0.3353, 0.8892], ["O", 0.1621, 0.6931, 0.6229], ["Hf", 0.5968, 0.3055, 0.5662], ["Hf", 0.6538, 0.6948, 0.7621], ["O", 0.7459, 0.5535, 0.9331], ["O", 0.5757, 0.184, 0.6778], ["Hf", 0.9194, 0.571, 0.7758], ["O", 0.9663, 0.7622, 0.9511], ["O", 0.9691, 0.4915, 0.9136], ["O", 0.0603, 0.8745, 0.595], ["O", 0.5997, 0.6563, 0.5939], ["O", 0.5876, 0.6138, 0.483], ["O", 0.4885, 0.2672, 0.9609], ["O", 0.4349, 0.2949, 0.5944], ["Al", 0.7601, 0.4396, 0.6195], ["Al", 0.6139, 0.3336, 0.6773], ["O", 0.1694, 0.8535, 0.7457], ["Hf", 0.3979, 0.1966, 0.7022], ["O", 0.9812, 0.5521, 0.6508], ["O", 0.3496, 0.7391, 0.9076], ["O", 0.8863, 0.353, 0.9741], ["O", 0.925, 0.4607, 0.7336], ["O", 0.5026, 0.7729, 0.7827], ["Al", 0.7727, 0.9325, 0.6234], ["O", 0.3593, 0.4444, 0.481], ["Al", 0.1629, 0.2392, 0.7491], ["Hf", 0.9542, 0.4762, 0.5406], ["Hf", 0.3663, 0.2855, 0.9191], ["O", 0.1028, 0.5321, 0.5727], ["O", 0.5164, 0.0594, 0.8096], ["O", 0.3801, 0.8935, 0.4915], ["Al", 0.7725, 0.7771, 0.8596], ["Al", 0.2116, 0.7135, 0.7638], ["O", 0.2823, 0.2112, 0.8604], ["O", 0.2576, 0.182, 0.9467], ["O", 0.4638, 0.8324, 0.6749], ["O", 0.0704, 0.5118, 0.4955], ["O", 0.4043, 0.8856, 0.9719], ["O", 0.7773, 0.0452, 0.7957], ["O", 0.7599, 0.7291, 0.5144], ["Al", 0.8642, 0.8159, 0.5376], ["O", 0.0607, 0.2936, 0.8795], ["Hf", 0.9881, 0.9178, 0.9228], ["O", 0.1564, 0.0954, 0.7486], ["O", 0.3883, 0.027, 0.7267], ["O", 0.5958, 0.1235, 0.5867], ["Hf", 0.0535, 0.6439, 0.9115], ["Al", 0.1147, 0.5495, 0.6283], ["O", 0.8301, 0.6802, 0.7315], ["Hf", 0.2615, 0.8274, 0.8637], ["O", 0.7239, 0.1462, 0.8821], ["O", 0.9994, 0.0569, 0.8815], ["O", 0.0903, 0.1057, 0.5075], ["O", 0.7706, 0.9044, 0.5691], ["O", 0.5649, 0.2966, 0.8864], ["O", 0.6713, 0.454, 0.8525], ["O", 0.3234, 0.9524, 0.7966], ["O", 0.307, 0.4422, 0.9452], ["O", 0.7736, 0.3464, 0.6636], ["O", 0.8447, 0.1295, 0.5297], ["O", 0.3376, 0.4995, 0.5752], ["O", 0.2792, 0.7275, 0.8127], ["Hf", 0.5941, 0.1487, 0.9263], ["O", 0.2694, 0.2076, 0.6635], ["Hf", 0.5081, 0.8514, 0.9194], ["Al", 0.0134, 0.3196, 0.8285], ["Al", 0.7822, 0.9125, 0.7699], ["O", 0.1866, 0.2566, 0.5961], ["O", 0.8785, 0.6678, 0.8639], ["Al", 0.4371, 0.6932, 0.6957], ["O", 0.8593, 0.2078, 0.7312], ["O", 0.4194, 0.0576, 0.6403], ["O", 0.3098, 0.0773, 0.5505], ["O", 0.37, 0.8714, 0.5882], ["O", 0.4503, 0.5863, 0.8459], ["O", 0.7595, 0.3092, 0.5861], ["Al", 0.5685, 0.0834, 0.6384], ["Hf", 0.328, 0.1668, 0.6004], ["O", 0.3622, 0.4056, 0.8707], ["O", 0.2327, 0.9078, 0.6611], ["O", 0.6535, 0.1526, 0.9865], ["O", 0.8053, 0.5208, 0.5716], ["Hf", 0.3764, 0.0655, 0.8488], ["O", 0.6418, 0.2187, 0.5152], ["Hf", 0.3132, 0.3667, 0.8088], ["O", 0.5989, 0.4305, 0.6286], ["O", 0.0411, 0.1042, 0.5804], ["Al", 0.1184, 0.8307, 0.6441], ["O", 0.4459, 0.5859, 0.6565], ["O", 0.6138, 0.9755, 0.9345], ["Hf", 0.8276, 0.5077, 0.8763], ["O", 0.2058, 0.3151, 0.5186], ["O", 0.3006, 0.5158, 0.7881], ["Hf", 0.8497, 0.0634, 0.855], ["O", 0.3346, 0.6812, 0.7339], ["O", 0.5997, 0.6891, 0.696], ["Hf", 0.379, 0.4423, 0.631], ["Al", 0.245, 0.9834, 0.7492], ["Al", 0.7027, 0.2937, 0.8621], ["O", 0.135, 0.3176, 0.7955], ["Hf", 0.4827, 0.9413, 0.7711], ["Al", 0.6176, 0.6258, 0.9248], ["Al", 0.5991, 0.5928, 0.6435], ["O", 0.6353, 0.9561, 0.6461], ["O", 0.0129, 0.7889, 0.6811], ["O", 0.1811, 0.8819, 0.5319], ["O", 0.8678, 0.9833, 0.955], ["O", 0.9511, 0.9268, 0.5167], ["O", 0.1264, 0.9962, 0.9461], ["O", 0.1261, 0.6272, 0.9709], ["Hf", 0.6306, 0.4284, 0.783], ["O", 0.6571, 0.886, 0.7352], ["O", 0.9636, 0.7049, 0.5477], ["Al", 0.0693, 0.9786, 0.5504], ["O", 0.0286, 0.2176, 0.9487], ["O", 0.9891, 0.3162, 0.5527], ["O", 0.8233, 0.0707, 0.6223], ["Al", 0.6267, 0.8399, 0.6811], ["O", 0.0594, 0.6776, 0.7615], ["Al", 0.1434, 0.294, 0.6509], ["Al", 0.812, 0.189, 0.7807], ["Al", 0.3241, 0.9298, 0.542], ["Hf", 0.3454, 0.5684, 0.8986], ["Hf", 0.9185, 0.3255, 0.6971], ["Hf", 0.664, 0.5997, 0.5432], ["Hf", 0.1239, 0.7292, 0.561], ["Al", 0.959, 0.3347, 0.9218], ["O", 0.2278, 0.9986, 0.8713], ["O", 0.1001, 0.8011, 0.8858], ["O", 0.9225, 0.2002, 0.8183], ["O", 0.9184, 0.896, 0.7549], ["O", 0.9404, 0.4557, 0.8239], ["O", 0.3185, 0.2644, 0.7524], ["Al", 0.3685, 0.9085, 0.6405], ["O", 0.6085, 0.9868, 0.4981], ["Hf", 0.8731, 0.6711, 0.6726]]}, "definitions": "The barrier for holes is the channel's valence edge less the insulator's, and that for electrons is the insulator's conduction edge less the channel's. By our own rule, the glass's valence edge passes over one filled level for every 20 anions, which in oxides usually puts it 0.2 to 0.7 eV under the highest, and with nitrogen can put it further. Its conduction edge passes over up to as many empty levels that are spread over fewer than ten atoms.", "run_times": ["r²SCAN and HSE06 on the channel's crystal in our DFT code (8 atoms): 279 s on 16 vCPUs (AMD EPYC).", "melt, quench and vibrations of the glass with PET-MAD, 6 runs (110 atoms): 1,183 to 3,055 s each on 4 vCPUs (AMD EPYC, Intel Xeon).", "r²SCAN relaxation of the glass in our DFT code, 6 runs (110 atoms): 103 to 421 s each on 16 vCPUs (AMD EPYC, Intel Xeon).", "levels of the glass in our DFT code, once with HSE06 and twice with dielectric-dependent PBE0, 6 runs (110 atoms): 289 to 497 s each on 16 vCPUs (AMD EPYC).", "melt and quench of the insulator on the channel with PET-MAD, 10 runs (254 atoms): 557 to 2,826 s each on 16 vCPUs (AMD EPYC, Intel Xeon).", "r²SCAN relaxation of the stack in our DFT code, 10 runs (254 atoms): 331 to 510 s each on 16 vCPUs (AMD EPYC, Intel Xeon)."]}